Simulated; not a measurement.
{"formula": "Bi2Te3", "space_group": "R-3m", "property": "relaxed structure and ground state", "method": {"name": "SCAN", "program": "VASP 6.6.1", "in_general": "The crystal is relaxed with density functional theory in VASP, a plane-wave PAW code, using SCAN, a meta-GGA functional, with spin. DFT starts from a learned potential's guess (PET-MAD or PET-OMat) where that lies near the starting structure, and from the starting structure too where the guess goes far. A few collinear magnetic orders are tried wherever a moment survives, and the relaxation keeps the starting symmetry unless such an order lowers it. All this is at 0 K, for perfectly ordered crystals, without zero-point energy, spin–orbit coupling, a Hubbard U or long-range dispersion forces. VASP gives the energies, forces and stresses, and our own optimiser moves the atoms and the cell, with the stress corrected for the finite cutoff.", "caveats": ["Spin–orbit coupling, which is left out, may narrow or close this gap. In our tests on 266 insulators with bismuth, pooled over methods from PBE and r²SCAN to hybrids and G₀W₀, it took 0.45 eV off the gap in the median, and up to 1.7."]}, "structure": {"cell": {"a": 4.402, "c": 32.038}, "sites": [["Bi", "6c", 0, 0, 0.3969], ["Te", "3a", 0, 0, 0], ["Te", "6c", 0, 0, 0.2163]], "relaxed_in": "SCAN", "starting_structure": "a measured one from the Crystallography Open Database", "before_relaxation": {"space_group": "R-3m", "cell": {"a": 4.395, "c": 30.44}, "sites": [["Bi", "6c", 0, 0, 0.4005], ["Te", "3a", 0, 0, 0], ["Te", "6c", 0, 0, 0.2097]]}}, "values": {"volume_Å3_per_atom": 35.84, "density_g_per_cm3": 7.42, "formation_energy_eV_per_atom": -0.15, "band_gap_eV": 0.58, "least_direct_gap_eV": 0.58, "magnetic_order": "none"}, "measured": ["Measured at an unlisted temperature: a = 4.395 Å and c = 30.440 Å (Feutelais et al., Materials Research Bulletin, 1993; COD 9012064). The relaxed volume is 5.6% larger. In the measured cell, the relaxed fractional coordinates put every atom within 0.21 Å of its measured place."], "notes_on_the_results": {"notes": ["Relaxed Bi₂Te₃: space group R-3m, 5 atoms in the primitive cell, 35.84 Å³ per atom, 7.42 g/cm³", "Neighbours: Bi has 6 Te (3 at 3.06 and 3 at 3.26 Å) [BiTe₆ octahedron, angles 85 to 92°]. Te1 has 6 Bi at 3.26 Å. Te2 has 3 Bi at 3.06 Å.", "The strongest bonds, judged by their lengths, form layers, and the shortest contact between those is Te–Te at 4.07 Å.", "DFT ends in this structure both from the starting structure and from a learned potential's guess.", "Formation energy: −0.150 eV per atom, from rhombohedral Bi (space group R-3m) and trigonal Te (space group P3_121).", "Magnetism: no moments survive from a start with parallel spins.", "Band gap (SCAN): 0.58 eV, direct, at Γ. Spin–orbit coupling, which is left out, may narrow or close this gap. In our tests on 266 insulators with bismuth, pooled over methods from PBE and r²SCAN to hybrids and G₀W₀, it took 0.45 eV off the gap in the median, and up to 1.7."]}, "run_times": {"this_calculation": ["VASP, SCAN single point, 2 runs (5 atoms, spin-polarised, light settings): 59 s (49 k-points) and 66 s (32 k-points) on 4 vCPUs (Intel Xeon).", "The learned potential PET-OMat, finite-difference Hessian to precondition DFT's relaxation, 5 runs (5 atoms): 7 to 10 s each on 4 vCPUs, summing to 43 s.", "VASP, SCAN relaxation, 5 runs (5 atoms): from 2.0 min (49 k-points, 3 steps) to 4.5 min (121 k-points, 5 steps) on 4 vCPUs (Intel Xeon), summing to 18 min.", "VASP, SCAN single point with band energies (5 atoms, 121 k-points, bands at 131 k-points): 5.7 min on 4 vCPUs (Intel Xeon).", "Together these used 1.8 vCPU-hours."]}}